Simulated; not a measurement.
{"formula": "Fe3Rh2", "space_group": "C2/m", "property": "relaxed structure and formation energy", "method": {"name": "r²SCAN", "program": "dft", "known_error": "On magnetic metals in our tests, it missed measured formation enthalpies by 0.08 eV per atom and volumes by 2% on average. Its competing phases and elements may have used any of our builds. Put on one zero, their energies agreed within 0.13 meV per atom in nine of ten, but about one magnetic run in fifty ended in another state."}, "notes": ["A learned potential took the relaxation's first steps, and DFT finished it. No distortion of lower symmetry was looked for, except any that an order of spins or orbitals brings, so the crystal may be unstable against one.", "The hull is built from a list of measured and predicted phases of these elements, in the same method. Most of those were relaxed by a learned potential and then loosely by DFT, which in a few left the potential's cell as it was.", "In our tests the cohesive energies of 22 transition metals missed by 0.4 eV per atom on average, and a compound carries its elements' errors in proportion.", "The states at the Fermi level are averaged over about 0.1 eV.", "A label such as Fe1 counts that element's sites, in the structure's order.", "The formation energy is relative to ferromagnetic bcc Fe and fcc Rh.", "r²SCAN puts the magnetic metals Cr, Fe and Co too low in energy beside many of their compounds, so one that has been made can seem unstable, most of all where that element is among its competing phases. In our tests, the formation energies of CoSb, Co₂P, Zr₂Co, HfCo₂, FeGe, FeSi and Cr₃Si lay about 0.1 to 0.2 eV per atom above measured ones, but those of Pt's alloys with Cr or Fe (CrPt₃, FePt, FePt₃ and Fe₃Pt) lay about as far below.", "The calculation leaves out spin–orbit coupling, which is strong on Rh, and can change or remove the moments, and with them the order and any gap.", "r²SCAN can give a metal moments that are too large, or that the real one lacks, and can choose the wrong order."], "structure": {"cell": {"a": 9.413, "b": 2.923, "c": 6.589, "beta": 134.03}, "sites": [["Fe", "2a", 0, 0, 0], ["Fe", "4i", 0.2069, 0, 0.8072], ["Rh", "4i", 0.4122, 0, 0.6109]], "relaxed_in": "r²SCAN", "before_relaxation": {"source": "a calculated one from the Alexandria database", "space_group": "C2/m", "cell": {"a": 9.416, "b": 2.901, "c": 6.639, "beta": 133.64}, "sites": [["Fe", "2a", 0, 0, 0], ["Fe", "4i", 0.2141, 0, 0.8158], ["Rh", "4i", 0.4133, 0, 0.6084]]}}, "values": {"formation_energy_eV_per_atom": -0.14, "energy_above_hull_meV_per_atom": 78, "cohesive_energy_eV_per_atom": 5.11, "band_gap_eV": 0.0, "states_at_fermi_level_per_eV_per_atom": 0.54, "unenhanced_sommerfeld_coefficient_mJ_per_K2_per_mol_of_atoms": 1.27, "density_g_per_cm3": 9.51, "volume_Å3_per_atom": 13.03, "magnetic_order": "ferromagnetic", "kind_of_order_is_decided_in_this_method": true, "net_moment_μB_per_formula_unit": 11.07, "dimensions_of_bonding": 3, "is_polar": false, "nearest_neighbours_Å": {"Fe–Fe": 2.53, "Fe–Rh": 2.54}, "neighbours": {"Fe1": "4 Rh at 2.54 Å and 8 Fe (4 at 2.55, 2 at 2.92 and 2 at 2.97 Å)", "Fe2": "7 Fe (4 at 2.53 to 2.55 and 3 at 2.92 to 2.97 Å) and 6 Rh (4 at 2.55 to 2.59 and 2 at 2.91 to 2.98 Å)", "Rh": "8 Fe (6 at 2.54 to 2.59 and 2 at 2.91 to 2.98 Å) and 5 Rh (2 at 2.72, 1 at 2.87 and 2 at 2.92 Å)"}, "lowest_mixture_of_other_formulas": [{"formula": "Fe5Rh3", "space_group": "Cmmm", "share_of_atoms": 0.6, "formation_energy_eV_per_atom": -0.212, "structure_is_from": "Alexandria"}, {"formula": "Fe9Rh7", "space_group": "Pm-3m", "share_of_atoms": 0.4, "formation_energy_eV_per_atom": -0.226, "structure_is_by_analogy": true}], "energy_above_that_mixture_meV_per_atom": 78}, "measured": ["Measured on Fe0.6Rh0.4 (alloy): saturation moment per atom 2.26 μB (0 K)."], "notes_on_the_results": {"notes": ["Another structure of this formula, one from Alexandria in space group I4/mmm, lies 66 meV per atom below the crystal. That structure has a formation energy of −0.205 eV per atom and 13.1 Å³ per atom, and is listed with 5 atoms in its primitive cell. On its own mesh of k-points, that structure's gap is zero in r²SCAN."]}, "run_times": {"relaxation_and_ground_state": ["The learned potential PET-OMat, first guess at the structure, which DFT may not use (5 atoms): 8 s on 4 vCPUs (Intel Xeon).", "r²SCAN single point, 6 runs (5 atoms): from 12 s (144 k-points, spin-polarised) to 29 s (648 k-points, spin-polarised, light settings) on 4 vCPUs (Intel Xeon), summing to 2.1 min.", "r²SCAN single point, 13 runs (spin-polarised): from 7 s to 25 s (both of those: 10 atoms, 324 k-points, light settings) on 16 vCPUs (Intel Xeon), summing to 3.4 min.", "r²SCAN relaxation, 4 runs (spin-polarised): from 20 s (10 atoms, 300 k-points, 7 steps) to 39 s (10 atoms, 300 k-points, 9 steps) on 16 vCPUs (Intel Xeon), summing to 1.9 min.", "r²SCAN single point with band energies, 2 runs (5 atoms, 1,536 k-points, bands at 396 k-points, spin-polarised): 21 to 26 s each on 16 vCPUs (Intel Xeon).", "Together these used 1.8 vCPU-hours."]}}